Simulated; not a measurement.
{"formula": "NbVO5", "space_group": "Pnma", "property": "Seebeck coefficient against doping and temperature", "of": {"carriers": "electrons"}, "method": {"name": "Boltzmann equation at a constant relaxation time, on r²SCAN's bands with spin–orbit coupling", "program": "The DFT code and BoltzTraP2 26.3.1", "known_error": "In our only tests with gaps over 1 eV in r²SCAN, on three oxides and TiCoSb, whose gaps reach 2.2 eV, it fell short of all 14 measured coefficients, typically by a third. Our checks add no k-points between the lines that a note describes, so a value can occasionally be off by several times what they show, above all where many bands cross near an edge, as in a supercell."}, "notes": ["Each mass is that of one parabolic band with as many electrons and the same conductivity or Seebeck coefficient.", "The values without an axis are for grains of all orientations side by side.", "While one sign of carrier conducts, the coefficient depends on how the relaxation time changes with energy, and not on its length. The second set of values has scattering in proportion to the density of states, which in doped crystals missed measurements by more, nearly always falling short, and sometimes had the wrong sign.", "The highest power factor is sought among the dopings of 10¹⁷ to 10²¹ per cm³ that give the coefficient the carriers' own sign, and leave the Fermi level within 0.5 eV of the gap.", "Doping only moves the Fermi level in the static crystal's bands, which is crude at 10²¹ per cm³. Phonon drag and polarons are left out, and whether the crystal can be so doped or so heated isn't calculated.", "The remaining notes are on the crystal's structure and ground state.", "In our tests on thirteen oxides of pentavalent V, the gap in r²SCAN was from 13% narrower than the measured one to 30% wider, and more often wider."], "values": {"net_doping_per_cm3": [1e+18, 1e+19, 1e+20, 1e+21], "seebeck_coefficient_microvolt_per_K": {"300 K": [-508, -313, -140, -46], "600 K": [-611, -413, -225, -91], "900 K": [-678, -480, -287, -128]}, "seebeck_coefficient_with_scattering_by_density_of_states_microvolt_per_K": {"300 K": [-436, -245, -91, 22], "600 K": [-537, -340, -154, -8], "900 K": [-596, -398, -205, -43]}, "seebeck_coefficient_by_axis_microvolt_per_K": {"a": {"300 K": [-505, -310, -137, -26], "600 K": [-600, -403, -213, -69], "900 K": [-661, -463, -269, -108]}, "b": {"300 K": [-517, -322, -146, -73], "600 K": [-632, -435, -248, -118], "900 K": [-706, -508, -315, -150]}, "c": {"300 K": [-503, -309, -136, -21], "600 K": [-598, -400, -210, -64], "900 K": [-659, -461, -267, -109]}}, "conductivity_over_relaxation_time_1e18_per_ohm_m_s": {"300 K": [0.036, 0.36, 3.4, 23], "600 K": [0.031, 0.31, 3.0, 21], "900 K": [0.025, 0.25, 2.4, 18]}, "conductivity_over_relaxation_time_by_axis_1e18_per_ohm_m_s": {"a": {"300 K": [0.034, 0.34, 3.2, 18], "600 K": [0.028, 0.28, 2.6, 16], "900 K": [0.021, 0.21, 2.0, 14]}, "b": {"300 K": [0.034, 0.34, 3.4, 31], "600 K": [0.033, 0.33, 3.2, 29], "900 K": [0.03, 0.3, 3.0, 27]}, "c": {"300 K": [0.04, 0.39, 3.7, 19], "600 K": [0.032, 0.32, 3.0, 17], "900 K": [0.024, 0.24, 2.3, 15]}}, "fermi_level_above_the_conduction_band_bottom_eV": {"300 K": [-0.08, -0.02, 0.06, 0.25], "600 K": [-0.23, -0.11, 0.02, 0.22], "900 K": [-0.41, -0.23, -0.05, 0.19]}, "conductivity_mass_in_electron_masses": {"300 K": [0.79, 0.79, 0.83, 1.3], "600 K": [0.91, 0.91, 0.95, 1.4], "900 K": [1.1, 1.1, 1.2, 1.5]}, "seebeck_mass_in_electron_masses": {"300 K": [1.1, 1.1, 1.2, 1.5], "600 K": [1.2, 1.2, 1.3, 1.6], "900 K": [1.4, 1.4, 1.4, 1.6]}, "highest_power_factor_over_relaxation_time_1e10_W_per_m_K2_s": {"300 K": 6.7, "600 K": 18, "900 K": 31}, "doping_at_that_power_factor_per_cm3": {"300 K": 1e+20, "600 K": 4e+20, "900 K": 8e+20}, "seebeck_coefficient_at_that_power_factor_microvolt_per_K": {"300 K": -130, "600 K": -134, "900 K": -143}, "gap_of_these_bands_eV": 2.33}, "structure": {"cell": {"a": 11.901, "b": 5.557, "c": 6.983}, "sites": [["Nb", "4c", 0.0588, 0.25, 0.1564], ["V", "4c", 0.346, 0.25, 0.9704], ["O", "4a", 0, 0, 0], ["O", "4c", 0.2045, 0.25, 0.0285], ["O", "4c", 0.4235, 0.25, 0.1773], ["O", "8d", 0.1237, 0.5012, 0.3425]], "relaxed_in": "r²SCAN", "starting_structure": "a calculated one from the Materials Cloud three-dimensional crystals database, as copied in the data set Massive Atomic Diversity"}, "ground_state": {"method": "r²SCAN", "program": "dft", "energy_above_hull_meV_per_atom": 0, "magnetic_order": "none"}, "notes_on_the_results": {"notes": ["The bands have a gap of 2.33 eV, against a gap of 2.34 eV without spin–orbit coupling.", "Within 0.3 eV of their bottom, the conduction bands have minima at Γ (one valley), at Γ (one valley, 0.02 eV higher), at a point near k = (0.39, 0.03, 0.02) (2 valleys, 0.28 eV higher) and at a point near k = (0, 0, 0.2) (2 valleys, 0.29 eV higher). Here k is in the reciprocal axes of the conventional cell. Valleys with a barrier of under 15 meV between them count as one. Where two bands cross, the interpolation can make the crossing look like a valley.", "The sums count the calculated bands' states within 1.2 eV of the band edges, with BoltzTraP2's limit on the Fermi function's argument (fd._FD_XMAX) set to 60. For the second set, our script finds the mean squared velocity at each energy in bins of 0.005 meV, on up to eight randomly shifted k-meshes.", "BoltzTraP2 interpolated the bands from 378 k-points that symmetry leaves distinct, and misses further points near the edges by about 2 meV. The crystal's lattice planes lie up to 11.9 Å apart, so each k-point near a band edge was put on a line of 16 across the zone, at right angles to those planes. As a check, the sums were repeated with lines of half as many, and with a Fourier series that is smoother from one line to the next, each time with other random shifts. That changes the given tables of Seebeck coefficients and conductivities by 3% or less, with a coefficient's size taken as at least 86 μV/K and at most 500."]}, "run_times": {"this_property": ["r²SCAN+SOC single point with band energies, 5 runs (28 atoms, 24 k-points): from 26 s (bands at 25 k-points) to 2.6 min (bands at 145 k-points) on 16 vCPUs, summing to 6.9 min.", "BoltzTraP2, band interpolation and Boltzmann transport, 3 runs (28 atoms, 23 bands): from 13 s (205 irreducible k-points) to 16 s (378 irreducible k-points) on 4 vCPUs (AMD EPYC), summing to 43 s.", "BoltzTraP2, band interpolation and search for valleys (28 atoms, 23 bands, 93 irreducible k-points): 2 s on 4 vCPUs (AMD EPYC).", "Together these used 1.9 vCPU-hours."]}}